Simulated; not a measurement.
{"formula": "CaMn4O6", "space_group": "P2_1", "property": "magnetic ordering temperature, exchange couplings and magnons", "method": {"name": "r²SCAN+U (U = 1.7 eV on Mn) fit to collinear orders' energies, with a classical Monte Carlo", "program": "The DFT code and UppASD 6.0.2", "known_error": "On oxides and fluorides with a U it was mostly too low, and came within a quarter of the measured ordering temperature for 7 of 9 in our first test but only 1 of 11 in a second, where it gave 0.1 to 2 times the measured one, and it was far too high for a ferromagnetic iodide."}, "notes": ["These values belong to the calculated collinear order, which may well not be the real one, and another order would have others.", "The couplings are from the energies of collinear orders, with the relaxed crystal held. 40 runs were made, in cells of up to 88 atoms. The k-meshes have 24 to 96 points.", "The model leaves out anisotropy, which can hold a collinear order against a small gain.", "The Curie–Weiss temperature is much rougher than an ordering temperature, and can have the wrong sign where couplings compete.", "A coupling's neighbours are the number of such pairs that an atom of its first site has, on average.", "With a U the couplings and magnons may still be too strong. Classical spins order too low, which can hide that in the temperature.", "An element's sites are numbered as they come in the structure.", "The remaining notes are on the crystal's structure and ground state.", "In our tests on oxides, the gap in r²SCAN with a U missed measured ones by 0.5 eV on average, and was about as often too wide as too narrow.", "r²SCAN+U can choose the wrong magnetic order, or give one to a crystal that really has none.", "With a U, an order of the d orbitals can distort a crystal far more than it really does."], "caution": "Some of these results are doubtful; see the notes after them.", "values": {"curie_temperature_K": null, "mean_field_temperature_K": null, "curie_weiss_temperature_K": -81, "model_keeps_the_order": false, "magnon_bandwidth_meV": null, "mean_spins_with_what_they_induce_μB": {"Mn2": 4.0, "Mn1": 5.0, "Mn4": 5.0, "Mn3": 4.0}, "chief_couplings": [{"pair": "Mn2–Mn3", "distance_Å": 3.01, "neighbours": 1, "spins": "parallel", "J_meV": -5.8}, {"pair": "Mn4–Mn3", "distance_Å": 3.06, "neighbours": 1, "spins": "parallel", "J_meV": -2.3}, {"pair": "Mn4–Mn3", "distance_Å": 3.14, "neighbours": 1, "spins": "parallel", "J_meV": -5.1}, {"pair": "Mn4–Mn3", "distance_Å": 3.14, "neighbours": 1, "spins": "parallel", "J_meV": -1.5}, {"pair": "Mn4–Mn3", "distance_Å": 4.19, "neighbours": 1, "spins": "parallel", "J_meV": 24.5}, {"pair": "Mn4–Mn3", "distance_Å": 4.67, "neighbours": 1, "spins": "parallel", "J_meV": -9.9}, {"pair": "Mn2–Mn4", "distance_Å": 3.1, "neighbours": 1, "spins": "parallel", "J_meV": 3.5}, {"pair": "Mn2–Mn4", "distance_Å": 3.15, "neighbours": 1, "spins": "parallel", "J_meV": -3.9}, {"pair": "Mn2–Mn4", "distance_Å": 3.15, "neighbours": 1, "spins": "parallel", "J_meV": -1.3}, {"pair": "Mn2–Mn4", "distance_Å": 4.16, "neighbours": 1, "spins": "parallel", "J_meV": 7.2}, {"pair": "Mn1–Mn3", "distance_Å": 3.1, "neighbours": 1, "spins": "opposed", "J_meV": -7.1}, {"pair": "Mn1–Mn3", "distance_Å": 3.32, "neighbours": 1, "spins": "opposed", "J_meV": -3.0}, {"pair": "Mn1–Mn3", "distance_Å": 4.18, "neighbours": 1, "spins": "opposed", "J_meV": 21.8}, {"pair": "Mn1–Mn3", "distance_Å": 4.63, "neighbours": 1, "spins": "opposed", "J_meV": -17.6}, {"pair": "Mn2–Mn2", "distance_Å": 3.13, "neighbours": 2, "spins": "parallel", "J_meV": -5.8}, {"pair": "Mn1–Mn1", "distance_Å": 3.13, "neighbours": 2, "spins": "parallel", "J_meV": -4.7}, {"pair": "Mn4–Mn4", "distance_Å": 3.13, "neighbours": 2, "spins": "parallel", "J_meV": -8.7}, {"pair": "Mn3–Mn3", "distance_Å": 3.13, "neighbours": 2, "spins": "parallel", "J_meV": -4.4}, {"pair": "Mn1–Mn4", "distance_Å": 3.14, "neighbours": 1, "spins": "opposed", "J_meV": -10.3}, {"pair": "Mn1–Mn4", "distance_Å": 3.36, "neighbours": 1, "spins": "opposed", "J_meV": -3.2}, {"pair": "Mn2–Mn1", "distance_Å": 3.45, "neighbours": 1, "spins": "opposed", "J_meV": -12.9}, {"pair": "Mn2–Mn1", "distance_Å": 4.61, "neighbours": 1, "spins": "opposed", "J_meV": 11.0}]}, "structure": {"cell": {"a": 3.133, "b": 15.236, "c": 5.274, "beta": 102.39}, "sites": [["Ca", "2a", 0.2301, 0, 0.3156], ["Mn", "2a", 0.0361, 0.609, 0.1927], ["Mn", "2a", 0.0488, 0.3826, 0.1885], ["Mn", "2a", 0.327, 0.7067, 0.7174], ["Mn", "2a", 0.3664, 0.2937, 0.7341], ["O", "2a", 0.0153, 0.7603, 0.9658], ["O", "2a", 0.141, 0.489, 0.3627], ["O", "2a", 0.2466, 0.8249, 0.5533], ["O", "2a", 0.3612, 0.1686, 0.5502], ["O", "2a", 0.3741, 0.4107, 0.9288], ["O", "2a", 0.4012, 0.6006, 0.8991]], "relaxed_in": "r²SCAN+U (U = 1.7 eV on Mn)", "starting_structure": "a calculated one from the Materials Project"}, "ground_state": {"method": "r²SCAN+U", "program": "dft", "energy_above_hull_meV_per_atom": 34, "magnetic_order": "ferrimagnetic"}, "notes_on_the_results": {"notes": ["They are fitted to E = −Σ J e·e over pairs of unit vectors, so a positive J favours parallel spins. There are 24 couplings, out to 4.7 Å, which take in those of longer bonds. Of the couplings, 2 are too small to tell from none, and taken as none. The fit has no separate term for one bond within that reach, at 4.63 Å, so its coupling is either missing or taken in by others. The model lacks a coupling between spins two steps apart along a row of neighbours, at 6.3 Å. The fit misses the energies by 0.85 meV per spin, where those energies span 35 meV per spin. So large a misfit could hide weak couplings that matter, so the results are rough. One of the orders lies 16 meV per spin below the calculated order.", "All of one atom's couplings add up to: Mn2 −9.89, Mn1 +11.8, Mn4 +7.45, Mn3 −2.93 meV. In such a sum each counts as positive where it favours this order. In the model, parallel spins lie 11 meV per spin above this order, with the structure held.", "Cooled in UppASD, the model ends in a spiral or canted state, 30 meV per spin below this order. That gain is 97.4% of the cooled state's energy. In that state the Mn1–Mn3 pairs at 4.18 Å that are opposed in this order have a mean cosine of +1.00, and the Mn2–Mn1 pairs at 4.61 Å that are opposed in this order have a mean cosine of +0.97.", "In a classical Monte Carlo (UppASD) the cooled state orders at 142 K, against 257 K in mean field. Since that state isn't the collinear order that was calculated, neither of its temperatures is given as a value. In a ferrimagnet the Curie–Weiss temperature describes only the susceptibility far above the transition, and says little about the transition itself.", "With the same couplings, quantum spins that all had one S would have mean-field and Curie–Weiss temperatures (S + 1)/S times as large as these classical ones. But the model's moments differ in size, and if the real spins do too, no such factor holds.", "The remaining notes are on the crystal's structure and ground state.", "The crystal's relaxation began in space group Cmcm with 22 atoms in the primitive cell, and didn't keep that symmetry.", "Against the structure on which the magnetic orders were first compared, the lowest one's relaxation shifts atoms by up to 0.26 Å."]}, "run_times": {"this_property": ["r²SCAN+U single point, 40 runs (spin-polarised): from 27 s (22 atoms, 96 k-points) to 3.1 min (88 atoms, 24 k-points) on 16 vCPUs, summing to 35 min.", "UppASD, classical Heisenberg Monte Carlo temperature scan with the model's ground state (8 spins and 44 couplings per cell, supercells of some thousands of spins): 35 s on 16 vCPUs (Intel Xeon).", "Together these used 9.6 vCPU-hours."]}}